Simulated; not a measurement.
{"formula": "AgBi5Nb4O18", "space_group": "Cm", "property": "refractive index and optical absorption", "method": {"name": "r²SCAN by independent particles, moved to HSE06's gap, without excitons, local fields, phonons or spin–orbit coupling", "program": "dft", "known_error": "In our tests on 54 crystals with direct gaps over 1.2 eV, it missed the refractive index measured below the gap by 3% on average, while Abbe numbers were about a quarter too high, and absorption near the edge was often only half the measured."}, "notes": ["If p, d or f levels of Bi form a band edge, spin–orbit coupling mixes them, which can brighten a weak or forbidden transition, though not one that parity forbids, and can shrink the spread between polarisations.", "The onsets share the error of HSE06's gap. In our tests on 25 oxides of early transition metals to which it gave 2 to 4 eV, HSE06 missed the measured gap, mostly an edge of absorption, by 0.4 eV on average, and was usually too wide.", "The remaining notes are on the crystal's structure and ground state.", "r²SCAN puts Cu's and Ag's filled d levels too high, so such a compound's gap is typically 0.8 to 1.5 eV too narrow, and can close.", "With spin–orbit coupling a gap in r²SCAN is usually too narrow, so it needn't be nearer the real one than the gap without."], "caution": "Some of these results are doubtful; see the notes after them.", "structure": {"cell": {"a": 5.502, "b": 25.062, "c": 5.548, "beta": 90.82}, "sites": [["Ag", "2a", 0.0002, 0, -0.0003], ["Bi", "2a", 0.4825, 0, 0.538], ["Bi", "4b", 0.0414, 0.3008, 0.5609], ["Bi", "4b", 0.4865, 0.2999, 0.0598], ["Nb", "4b", 0.0022, 0.0837, 0.4867], ["Nb", "4b", 0.5, 0.0849, 0.9927], ["O", "2a", 0.0877, 0, 0.4424], ["O", "2a", 0.4477, 0, 0.9347], ["O", "4b", 0.0815, 0.3434, 0.9502], ["O", "4b", 0.222, 0.0917, 0.1744], ["O", "4b", 0.2238, 0.4317, 0.2484], ["O", "4b", 0.2465, 0.2506, 0.2743], ["O", "4b", 0.2783, 0.2494, 0.7763], ["O", "4b", 0.2974, 0.4339, 0.7417], ["O", "4b", 0.3153, 0.0841, 0.6621], ["O", "4b", 0.4452, 0.343, 0.4717]], "relaxed_in": "r²SCAN", "starting_structure": "a calculated one from the Materials Project"}, "values": {"refractive_index_at_long_wavelengths": 2.31, "electronic_permittivity": 5.35, "refractive_index_at_589_nm": 2.39, "refractive_index_at_589_nm_by_polarisation": {"along b": 2.38, "at 12° from c": 2.38, "at 12° from a": 2.41}, "birefringence_at_long_wavelengths": 0.031, "birefringence_at_589_nm": 0.034, "abbe_number": 24, "onset_of_direct_absorption_at_1_per_μm_eV": 3.84, "onset_above_band_gap_eV": 0.23, "onset_of_direct_absorption_at_10_per_μm_eV": 4.62, "direct_absorption_at_589_nm_per_μm": 0, "efficiency_of_an_ideal_solar_cell_0.5_μm_thick_by_direct_absorption_percent": 0.2}, "ground_state": {"method": "r²SCAN", "program": "dft", "energy_above_hull_meV_per_atom": 10, "magnetic_order": "none"}, "notes_on_the_results": {"notes": ["Every transition is moved up by 1.12 eV, which makes the least direct gap 3.83 eV, as in HSE06. The band gap in HSE06 is 3.61 eV, and without phonons nothing is absorbed between the two.", "The transition across r²SCAN's least direct gap, at Γ, is weak: its Kane energy 2|p|²/m is 0.23 eV, as a mean over polarisations. That is summed over the 2 transitions within about 0.03 eV of the lowest. The first transition at that point whose mean Kane energy is 1 eV or more lies 1.06 eV higher.", "Some polarisation reaches 1 per μm at 3.83 eV, and at 4.04 eV all of them do, a spread of 0.21 eV. The first polarisation lies at 35° from c and the last along b, 90° apart.", "Up to 11 eV, the mean ε₂, smoothed by 0.1 eV, has peaks of 9.2 at 6.6 eV and 6.4 at 8.8 eV.", "Spin–orbit coupling, which is left out, narrows the least direct gap by 0.30 eV, and may move the onsets by as much."]}, "run_times": {"this_property": ["HSE06 single point with band energies (28 atoms, 36 k-points, bands at 5 k-points): 83 s on 16 vCPUs (AMD EPYC).", "r²SCAN single point with independent-particle optics (28 atoms, 48 k-points, 24-point k-mesh for the optics, 230 bands, k·p interpolation between the k-points): 3.1 min on 4 vCPUs (AMD EPYC).", "r²SCAN single point with independent-particle optics (28 atoms, 48 k-points, 1 k-point for the optics, 64 empty bands): 28 s on 16 vCPUs (AMD EPYC).", "Together these used 42 vCPU-minutes."]}}